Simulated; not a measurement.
{"formula": "C8H4F4N2O", "space_group": "P-1", "property": "effective masses", "method": {"name": "r²SCAN+rVV10 without spin–orbit coupling or phonons, as the bare bands' conductivity masses, averaged over each edge's carriers at 300 K", "program": "The DFT code and BoltzTraP2 26.3.1"}, "notes": ["A carrier's mass is the harmonic mean over directions.", "The distance to the next band is the least at one k-point, among the states within 0.1 eV of the edge.", "Coordinates of k are in the reciprocal axes of the conventional cell.", "The remaining notes are on the crystal's structure and ground state.", "In a crystal of molecules, the gap in r²SCAN+rVV10 was typically 35 to 45% narrower than by G₀W₀ in our tests."], "caution": "Some of these results are doubtful; see the notes after them.", "structure": {"cell": {"a": 4.414, "b": 8.324, "c": 11.36, "alpha": 109.97, "beta": 97.22, "gamma": 99.6}, "sites": [["C", "2i", 0.0452, 0.3068, 0.3631], ["C", "2i", 0.073, 0.0015, 0.6695], ["C", "2i", 0.1155, 0.1664, 0.3927], ["C", "2i", 0.2136, 0.7181, 0.7294], ["C", "2i", 0.2298, 0.8758, 0.0858], ["C", "2i", 0.3337, 0.0261, 0.7609], ["C", "2i", 0.4097, 0.6514, 0.16], ["C", "2i", 0.4014, 0.8842, 0.7912], ["H", "2i", 0.1901, 0.5706, 0.0971], ["H", "2i", 0.2164, 0.124, 0.0732], ["H", "2i", 0.4102, 0.6507, 0.2558], ["H", "2i", 0.3959, 0.4007, 0.8765], ["O", "2i", 0.0031, 0.2235, 0.9938], ["N", "2i", 0.3319, 0.0526, 0.1153], ["N", "2i", 0.4358, 0.8283, 0.1626], ["F", "2i", -0.0075, 0.1347, 0.6418], ["F", "2i", 0.2296, 0.4666, 0.4223], ["F", "2i", 0.2771, 0.582, 0.7568], ["F", "2i", 0.3714, 0.1925, 0.4793]], "relaxed_in": "r²SCAN+rVV10", "starting_structure": "a measured one from the Crystallography Open Database"}, "values": {"electron_mass_mₑ": 0.94, "electron_masses_by_direction_mₑ": {"at 14° from a": 0.77, "along [11−1]": 1.0, "at 23° from [111]": 1.1}, "electron_density_of_states_mass_mₑ": 0.92, "effective_density_of_conduction_states_at_300_K_per_cm3": 2.2e+19, "conduction_bottom_at": "Γ", "distance_to_the_next_conduction_band_eV": 0.38, "hole_mass_mₑ": 6.5, "hole_masses_by_direction_mₑ": {"along a": 3.2, "at 14° from [111]": 8.7, "at 7° from [01−1]": 27}, "hole_density_of_states_mass_mₑ": 7.6, "effective_density_of_valence_states_at_300_K_per_cm3": 5.3e+20, "valence_top_at": "near k = (0.45, 0.36, −0.62)", "distance_to_the_next_valence_band_eV": 0.0}, "ground_state": {"method": "r²SCAN+rVV10", "program": "dft", "energy_above_hull_meV_per_atom": 274, "magnetic_order": "none"}, "notes_on_the_results": {"notes": ["The remaining notes are on the crystal's structure and ground state.", "Its volume ends 9% smaller and its cell's a ends 12% shorter than in the measured structure from which it began. The calculation leaves out thermal and zero-point expansion."], "on_the_method": {"known_error": "We have no test on crystals of molecules or on bands as narrow as its holes', whose masses depend strongly on the functional, and whose real carriers often hop as small polarons."}}, "run_times": {"this_property": ["r²SCAN+rVV10 single point with band energies, 6 runs (38 atoms, 30 k-points): from 7 s (bands at 1 k-point) to 26 s (bands at 320 k-points) on 16 vCPUs (AMD EPYC), summing to 1.8 min.", "BoltzTraP2, band interpolation and Boltzmann transport (38 atoms, 5 bands, 445 irreducible k-points): 6 s on 4 vCPUs (Intel Xeon).", "Together these used 28 vCPU-minutes."]}}